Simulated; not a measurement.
{"material": "amorphous SiO₂/largely crystalline HfO₂ with an oxide layer of 50% Al and 50% La", "family": "dipole layers between amorphous silica and largely crystalline hafnia", "design": {"dopant": "Al", "codopant": "La", "share": 50}, "added_cations_1e14_per_cm2": {"Al": 3.63, "La": 3.63}, "method": "Learned potentials made this structure. NEP89 quenched the two films, and PET-MAD relaxed them, and then, with every mass set to 25 u, melted the middle of the stack at 5000 K, held it at 3200 K for 4.5 ps, cooled it to 1400 K in 9 ps and then to 100 K, and relaxed it. r²SCAN at 500 eV (PAW, Γ point, dipole correction) then relaxed it for up to 12 steps, towards 0.12 eV/Å. Atoms tagged 0 stayed where the potentials put them, and those tagged 2 moved as one body. The undoped stacks' and crystalline oxides' values were calculated beforehand in the DFT code, with the same PAW files. A threshold shift is the vacuum step of a blank, which is the same stack with a layer of HfO₂, less this stack's.", "check_against_measurements": "This method missed its check: for six elements, differences between mean shifts were 0.32 V off, where 0.25 was allowed and predicting no change gives 0.44. That supports a large change's direction, and not its size. The other quantities are unchecked. Measured with Al alone, in other stacks: +40 mV for each 10¹⁴/cm² (Suarez-Segovia et al., IEEE Electron Device Letters), and +0.12 V for 0.56 nm of its oxide (Zheng et al., IEEE Transactions on Electron Devices, 2022).", "limits": "There is no silicon channel, gate metal or fixed charge, and the layer was put at the interface by hand. The potentials have no explicit long-range electrostatics. PET-MAD's energies favour large dipoles more than r²SCAN's do, so it probably exaggerates differences between layers. The slab's free faces can set its gap. The melt's height is fixed by an assumed volume for each oxide, which the added thickness mostly repeats.", "note": "This is one small glass. Its step scatters from glass to glass by 0.6 to 1.2 V, depending on the layer, so only the mean of many is a prediction. A state's shares are as the DFT code divides it among the atoms, and another division would give other shares.", "zero_of_the_shifts": "The blank only adds HfO₂ to HfO₂, which should shift nothing, yet its vacuum step lies 0.26 ± 0.05 V from that of the stack with no layer, for an unknown cause. So the zero of these shifts is unsure by about that much, and those from the blank were mostly more negative than the measured ones.", "threshold_shift_of_all_cells_V": {"mean": -0.405, "standard_error": 0.08, "cells": 128, "mean_from_the_stack_with_no_layer": -0.14}, "r2SCAN": {"vacuum_step_hafnia_less_silica_eV": -1.916, "slab_gap_eV": 4.14, "highest_filled_state_shares": {"O": 0.95, "Si": 0.02, "Hf": 0.0, "Al": 0.0, "La": 0.02}, "lowest_empty_state_shares": {"O": 0.39, "Si": 0.0, "Hf": 0.61, "Al": 0.0, "La": 0.0}, "threshold_shift_V": 0.324, "largest_force_left_eV_per_angstrom": 0.11, "dopants": {"Al": {"effective_coordination_number": 4.38, "oxygen_bond_angstrom": 1.812, "share_of_its_oxygens_on_Si": 0.38, "share_of_its_oxygens_on_Hf": 0.62}, "La": {"effective_coordination_number": 5.11, "oxygen_bond_angstrom": 2.417, "share_of_its_oxygens_on_Si": 0.55, "share_of_its_oxygens_on_Hf": 0.4}}, "Si_O_Si_bridges": 41, "oxygens_on_one_Si": 14, "O_O_bonds": 0}, "structure_from_the_learned_potentials": {"cell_angstrom": [10.5, 10.5, 29.0], "elements": "O O O Si O Si O Si O O O Si Si O Si O Si O O Si O O O Si Si O O O Si Si O Si O Si O Si O Si O Si O O Si O Si O O O O Si O O O O O O O O O O Si O Si O Si O O O O O Si O O O O O Hf O Hf Hf Hf Hf O O O O Hf O O Hf O O Hf O O Hf O O Hf O O O Hf O O O O Hf O Hf Hf O O O Hf O Hf O Hf O Hf O O Hf O O O O O O O O O O Hf Hf O Hf O Hf O O Hf O O O Al La O Al La O O O O O O La Al La O Al O O", "tags": "00010110010111000001011011011100011010101001101101001010110000110101000111112111221121212222221222112111212122122211121211122221211211212212211211111111111111111111", "positions_angstrom": [[5.747, 2.725, 7.747], [1.735, 3.892, 5.779], [0.318, 4.396, 7.925], [6.298, 2.974, 9.278], [6.294, 5.914, 7.608], [3.397, 2.948, 16.249], [1.619, 4.314, 10.427], [0.259, 4.372, 6.298], [9.318, 0.576, 5.517], [8.167, 5.891, 12.506], [5.131, 6.697, 5.512], [0.093, 8.914, 12.052], [0.463, 4.982, 9.449], [9.279, 3.76, 13.283], [8.843, 1.992, 6.177], [10.344, 5.91, 5.895], [7.461, 5.685, 8.71], [9.013, 8.357, 6.157], [1.593, 8.544, 7.881], [6.23, 0.157, 10.649], [6.5, 4.325, 5.557], [5.577, 9.221, 9.99], [1.288, 8.674, 13.094], [5.953, 2.95, 6.158], [1.52, 8.023, 9.421], [6.758, 7.805, 13.655], [3.918, 0.04, 8.744], [9.648, 4.828, 10.484], [9.41, 4.938, 12.106], [4.248, 8.981, 9.079], [9.634, 3.344, 5.687], [9.035, 6.769, 6.359], [1.346, 0.962, 8.55], [1.895, 4.924, 11.921], [5.318, 0.712, 11.825], [6.416, 5.857, 5.978], [0.528, 8.748, 10.494], [2.049, 9.017, 6.398], [6.665, 1.394, 9.645], [10.226, 0.905, 8.58], [6.995, 6.469, 10.02], [4.352, 7.884, 7.85], [3.193, 3.701, 6.507], [0.975, 6.512, 9.329], [8.282, 7.27, 13.425], [0.735, 9.336, 5.541], [3.051, 8.287, 9.978], [8.291, 1.916, 12.021], [9.304, 1.963, 7.746], [8.279, 2.429, 13.565], [8.743, 6.346, 7.932], [9.842, 10.011, 7.854], [2.386, 3.869, 13.02], [4.4, 3.028, 5.594], [9.261, 8.107, 12.447], [3.531, 5.275, 6.988], [5.366, 3.566, 10.463], [3.163, 1.365, 15.99], [7.236, 1.981, 5.842], [2.794, 10.474, 6.506], [9.833, 9.723, 6.253], [7.792, 6.409, 5.404], [8.929, 0.61, 11.363], [8.924, 1.357, 14.574], [3.943, 6.858, 6.614], [9.777, 1.053, 10.088], [7.516, 4.09, 9.027], [0.413, 5.398, 12.632], [2.828, 7.73, 5.801], [3.059, 2.506, 7.629], [2.815, 0.906, 7.859], [7.724, 10.073, 11.091], [7.837, 7.538, 17.622], [0.562, 7.534, 17.567], [4.105, 8.088, 13.291], [2.34, 9.12, 15.971], [0.666, 5.466, 23.166], [9.338, 9.877, 16.258], [0.868, 4.237, 14.666], [7.652, 1.449, 19.42], [2.417, 8.131, 22.061], [7.664, 5.467, 23.166], [0.836, 2.458, 17.914], [3.725, 3.184, 17.865], [7.666, 6.72, 21.582], [0.568, 4.772, 18.973], [9.415, 8.13, 22.064], [5.68, 5.647, 19.122], [7.663, 3.996, 21.778], [5.912, 2.88, 22.068], [0.664, 9.246, 21.778], [9.413, 4.319, 23.593], [7.666, 0.215, 23.172], [7.663, 1.469, 21.59], [2.723, 5.846, 18.292], [0.665, 0.214, 23.172], [5.919, 9.568, 23.593], [2.415, 4.317, 23.596], [0.781, 6.723, 19.408], [8.428, 5.155, 18.396], [7.668, 9.248, 21.775], [5.933, 8.037, 19.967], [7.363, 6.62, 19.424], [9.872, 4.508, 16.155], [5.91, 1.512, 23.544], [6.009, 2.516, 19.96], [2.413, 6.76, 23.534], [2.508, 7.199, 16.543], [5.915, 6.762, 23.536], [4.164, 5.467, 23.164], [9.607, 3.567, 18.024], [4.161, 3.994, 21.776], [9.413, 9.566, 23.596], [9.416, 1.51, 23.544], [4.212, 1.837, 19.332], [9.427, 7.635, 19.827], [8.38, 5.974, 16.39], [2.412, 1.507, 23.547], [3.861, 10.118, 16.996], [5.912, 4.321, 23.59], [1.014, 1.228, 19.468], [5.28, 5.129, 13.213], [8.05, 2.311, 17.641], [2.413, 2.877, 22.071], [0.664, 6.719, 21.581], [4.165, 6.72, 21.581], [2.417, 9.565, 23.591], [3.924, 8.224, 17.813], [9.417, 6.76, 23.538], [2.437, 2.885, 19.944], [7.782, 10.209, 18.553], [0.664, 1.467, 21.589], [9.418, 2.452, 19.876], [9.032, 7.005, 14.815], [9.413, 2.879, 22.07], [4.241, 6.993, 19.389], [4.162, 1.468, 21.589], [5.918, 8.131, 22.062], [2.37, 7.789, 20.019], [4.167, 0.214, 23.171], [4.169, 9.247, 21.778], [2.8, 0.417, 18.846], [9.335, 8.988, 18.012], [0.665, 3.994, 21.779], [4.475, 3.601, 15.271], [5.278, 0.812, 17.945], [5.216, 8.133, 14.627], [4.849, 2.827, 12.661], [0.872, 2.366, 14.625], [2.506, 7.398, 13.349], [7.253, 0.619, 16.09], [2.727, 6.298, 11.93], [6.776, 2.605, 14.063], [6.81, 5.24, 15.715], [5.34, 9.582, 15.652], [10.107, 10.463, 12.333], [10.478, 10.184, 19.071], [0.574, 0.22, 14.922], [5.238, 5.187, 14.975], [5.427, 6.655, 11.59], [4.502, 6.736, 15.575], [2.107, 4.029, 18.322], [2.127, 4.042, 16.304], [1.898, 6.419, 14.766]]}, "structure_after_r2SCAN": {"cell_angstrom": [10.5, 10.5, 29.0], "elements": "O O O Si O Si O Si O O O Si Si O Si O Si O O Si O O O Si Si O O O Si Si O Si O Si O Si O Si O Si O O Si O Si O O O O Si O O O O O O O O O O Si O Si O Si O O O O O Si O O O O O Hf O Hf Hf Hf Hf O O O O Hf O O Hf O O Hf O O Hf O O Hf O O O Hf O O O O Hf O Hf Hf O O O Hf O Hf O Hf O Hf O O Hf O O O O O O O O O O Hf Hf O Hf O Hf O O Hf O O O Al La O Al La O O O O O O La Al La O Al O O", "tags": "00010110010111000001011011011100011010101001101101001010110000110101000111112111221121212222221222112111212122122211121211122221211211212212211211111111111111111111", "positions_angstrom": [[5.747, 2.725, 7.747], [1.735, 3.892, 5.779], [0.318, 4.396, 7.925], [6.339, 2.943, 9.259], [6.294, 5.914, 7.608], [3.884, 2.767, 16.084], [1.876, 4.26, 10.27], [0.259, 4.372, 6.298], [9.318, 0.576, 5.517], [8.477, 5.642, 12.477], [5.131, 6.697, 5.512], [0.246, 8.811, 11.973], [0.619, 4.918, 9.422], [9.644, 3.537, 13.236], [8.843, 1.992, 6.177], [10.344, 5.91, 5.895], [7.461, 5.685, 8.71], [9.013, 8.357, 6.157], [1.593, 8.544, 7.881], [6.363, 0.073, 10.564], [6.5, 4.325, 5.557], [5.676, 9.201, 9.866], [1.486, 8.561, 12.976], [5.953, 2.95, 6.158], [1.602, 7.989, 9.394], [7.041, 7.61, 13.494], [3.918, 0.04, 8.744], [9.866, 4.611, 10.465], [9.724, 4.717, 12.084], [4.287, 8.99, 9.057], [9.634, 3.344, 5.687], [9.035, 6.769, 6.359], [1.346, 0.962, 8.55], [2.211, 4.825, 11.761], [5.488, 0.548, 11.8], [6.416, 5.857, 5.978], [0.62, 8.77, 10.408], [2.049, 9.017, 6.398], [6.744, 1.371, 9.614], [10.226, 0.905, 8.58], [7.133, 6.494, 10.027], [4.352, 7.884, 7.85], [3.193, 3.701, 6.507], [1.067, 6.473, 9.355], [8.552, 7.06, 13.295], [0.735, 9.336, 5.541], [3.119, 8.281, 9.971], [8.38, 1.751, 12.088], [9.304, 1.963, 7.746], [8.642, 2.252, 13.617], [8.743, 6.346, 7.932], [9.842, 10.011, 7.854], [2.826, 3.798, 12.815], [4.4, 3.028, 5.594], [9.47, 7.908, 12.275], [3.531, 5.275, 6.988], [5.412, 3.516, 10.449], [3.66, 1.187, 15.832], [7.236, 1.981, 5.842], [2.794, 10.474, 6.506], [9.833, 9.723, 6.253], [7.792, 6.409, 5.404], [9.042, 0.502, 11.344], [9.454, 1.22, 14.535], [3.943, 6.858, 6.614], [9.845, 1.082, 10.101], [7.516, 4.09, 9.027], [0.744, 5.199, 12.547], [2.828, 7.73, 5.801], [3.059, 2.506, 7.629], [2.815, 0.906, 7.859], [7.857, 9.979, 10.968], [8.457, 7.309, 17.491], [1.161, 7.33, 17.43], [4.353, 7.995, 13.222], [2.868, 8.934, 15.808], [1.364, 5.22, 22.988], [9.93, 9.633, 16.1], [1.38, 4.061, 14.513], [8.357, 1.212, 19.268], [3.115, 7.884, 21.884], [8.363, 5.22, 22.988], [1.475, 2.261, 17.742], [4.315, 3.001, 17.667], [8.364, 6.473, 21.405], [1.175, 4.569, 18.808], [10.113, 7.884, 21.887], [6.316, 5.442, 18.929], [8.362, 3.749, 21.601], [6.61, 2.633, 21.891], [1.362, 8.999, 21.601], [10.112, 4.072, 23.416], [8.365, -0.032, 22.994], [8.361, 1.222, 21.413], [3.334, 5.643, 18.149], [1.363, -0.033, 22.995], [6.618, 9.321, 23.416], [3.113, 4.07, 23.418], [1.44, 6.507, 19.255], [9.033, 4.912, 18.244], [8.366, 9.001, 21.597], [6.6, 7.82, 19.79], [8.012, 6.375, 19.27], [10.38, 4.312, 15.972], [6.608, 1.265, 23.367], [6.693, 2.253, 19.78], [3.111, 6.513, 23.356], [3.043, 7.013, 16.393], [6.613, 6.515, 23.358], [4.862, 5.22, 22.987], [10.23, 3.361, 17.829], [4.86, 3.747, 21.598], [10.111, 9.319, 23.419], [10.115, 1.263, 23.367], [4.878, 1.658, 19.117], [10.101, 7.432, 19.68], [8.875, 5.75, 16.228], [3.11, 1.26, 23.369], [4.376, 9.939, 16.833], [6.61, 4.074, 23.413], [1.65, 1.038, 19.294], [5.709, 4.98, 13.106], [8.698, 2.079, 17.501], [3.111, 2.63, 21.893], [1.363, 6.472, 21.403], [4.863, 6.473, 21.403], [3.116, 9.318, 23.414], [4.501, 8.05, 17.638], [10.116, 6.513, 23.36], [3.1, 2.697, 19.77], [8.394, 9.974, 18.407], [1.363, 1.22, 21.411], [10.116, 2.231, 19.712], [9.356, 6.876, 14.672], [10.111, 2.632, 21.892], [4.899, 6.813, 19.19], [4.86, 1.221, 21.411], [6.616, 7.884, 21.884], [3.04, 7.58, 19.849], [4.865, -0.033, 22.994], [4.868, 9.0, 21.6], [3.442, 0.236, 18.694], [9.957, 8.764, 17.846], [1.363, 3.747, 21.601], [4.901, 3.466, 15.083], [5.86, 0.635, 17.698], [5.573, 7.99, 14.467], [5.217, 2.668, 12.647], [1.465, 2.203, 14.412], [2.749, 7.321, 13.237], [7.772, 0.386, 15.987], [2.955, 6.249, 11.798], [7.185, 2.338, 14.26], [7.275, 5.035, 15.615], [5.816, 9.419, 15.471], [10.215, 10.326, 12.294], [11.112, 10.014, 18.846], [1.093, 0.05, 14.759], [5.72, 5.027, 14.853], [5.523, 6.519, 11.504], [4.959, 6.56, 15.422], [2.714, 3.834, 18.182], [2.634, 3.881, 16.168], [2.293, 6.283, 14.639]]}, "run_times": ["melt and quench of 2 cells with the learned potential PET-MAD, 64 runs (164 atoms): 2,289 to 4,539 s each on 4 vCPUs (AMD EPYC, Intel Xeon).", "r²SCAN relaxation, 128 runs (164 atoms): 127 to 995 s each on 16 vCPUs (AMD EPYC, Intel Xeon).", "HSE06 single point, 4 runs (164 atoms): 463 to 758 s each on 16 vCPUs (AMD EPYC)."]}